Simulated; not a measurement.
{"subject": "Segregation of Ta in place of Al to the coincidence interface of RuAl(110) with O-terminated α-quartz SiO2(0001)", "series": ["Guests in place of Al at the coincidence interface of RuAl(110) with O-terminated α-quartz SiO2(0001), in which the guest changes", "Ta in place of Al at the interfaces of RuAl (CsCl type), in which the other material or the faces that meet changes"], "method": "Plane-wave PAW r²SCAN, at a cutoff of 540 eV, with no spin–orbit coupling, zero-point energy or entropy. The periodic cell has 234 sites and one guest for every 1.26 nm² of the interface, 8.4 Å from its images. Its size is fixed, and its second interface, whose atoms are held, is 13.8 Å away across the RuAl. The learned potential PET-MAD proposed forms at the interface from 77 starts. r²SCAN relaxed 7 of those forms, mostly the likeliest to be lowest. The perfect crystal, in a cell of 128 sites, was searched likewise. Throughout, the perfect crystal included, the guest replaces one Al atom. It may prefer another sort of site, which isn't compared here. A guest beside a vacancy wasn't tried, and a large one may lie lower there. Nor was it tried on the sites of the SiO2 or inside that, where it may lie lower. Relaxations ran to 0.015 eV/Å, looser than the program's default, on 3 k-points with a Gaussian smearing of 0.25 eV. Each energy is a single point on 19 k-points, at a smearing of 0.15 eV, with a search for lower electronic states, extrapolated to no smearing. In those the program solves a few k-points and interpolates to the rest, which isn't its default, and the search's trials take a coarser mesh. The other cells' meshes are about as dense. The other methods are such single points on r²SCAN's lowest structures, scaled to their own volume of RuAl: PBEsol (510 eV, lengths × 0.9975) and RPBE (510 eV, lengths × 1.0131). Neighbours are an element's atoms up to 1.25 times as far as its nearest. A segregation energy is a form's energy less that of the guest's lowest form in the perfect crystal, so a negative one means that the interface binds it. Whether the guest would dissolve or precipitate isn't tested.", "known_errors": "In our tests on 6 cases at interfaces, twice the area moved the lowest segregation energy by 0.04 eV on average (8% of the mean size, and at most 0.11 eV), and the change in the work of separation by 0.07 eV on average (8% of the mean size, and at most 0.18 eV). Harder searches on other potentials found a form over 0.05 eV lower, in the bulk or at the interface, in none of 20 random cases, and on the faces in 4 of 20. None of those tests had a compound wire or SiO2. ", "lab_check": "Too few measurements could be compared to pass or fail our segregation energies at interfaces. Against the only one, a loosely measured enthalpy at Al's interface with Al₂O₃, r²SCAN bound the guest too weakly, by 57% of the measured size.", "clean_interface": {"method": "r²SCAN", "surface_cells_of_wire_and_partner": [10, 6], "angle_between_their_shortest_lattice_vectors_deg": 0.0, "wire_strain_percent": 0, "partner_principal_strains_percent": [1.1, -1.0], "wire_thickness_A": 13.8, "partner_thickness_A": 10.7, "wire_atoms_in_a_full_layer": 20, "wire_atoms_added_at_the_interface": 12, "wires_outer_layers": [{"atoms": 12, "spacing_from_the_partners_first_layer_A": 1.12}], "pairs_across_the_interface": {"Al-O": {"shortest_A": 1.73, "within_2.24_A": {"pairs_per_nm2": 15.1, "mean_A": 1.89}}, "Al-Si": {"shortest_A": 2.64, "within_2.78_A": {"pairs_per_nm2": 0.8, "mean_A": 2.64}}, "Ru-O": {"shortest_A": 2.17, "within_2.54_A": {"pairs_per_nm2": 1.6, "mean_A": 2.18}}, "Ru-Si": {"shortest_A": 3.04, "within_3.08_A": {"pairs_per_nm2": 0.8, "mean_A": 3.04}}}, "work_of_separation_J_m2": 6.27, "parted_face": "The faces keep the interface's own arrangement or number of atoms, so they aren't both perfect.", "work_of_adhesion_against_a_perfect_face_J_m2": 5.44, "work_of_parting_one_layer_within_the_wire_J_m2": 3.55, "bonds_that_the_partners_bare_face_formed_A": {"O-O": [1.61, 1.61, 1.61, 1.61, 1.61, 1.62]}, "partner": "Every layer of it has distorted, by 0.17 to 1.03 Å.", "doubts": ["Some of these results are doubtful; see the notes after them."], "found_by": "learned potentials' searches over translations and the number of the wire's formula units, with the lowest forms relaxed in r²SCAN. The orientation and termination were chosen, and the interface was kept sharp.", "antisites": "The clean interface already has Ru on sites of the crystal's Al (2.4 to 2.6 Å from the plane). Sites here are named by their atoms in the clean cell. So a guest or vacancy in such an atom's place is really on the other sublattice, and its binding includes that antisite's removal, while the other element in its place restores the crystal's order.", "notes_on_the_results": {"doubts": ["It has an electronic state 0.10 eV a cell below the one in which it was relaxed."]}}, "doubts": ["Some of these results are doubtful; see the notes after them."], "in_the_perfect_crystal": [{"form": "in place of Al", "r²SCAN": {"site_without_the_guest": {"neighbours": "8 Ru at a mean 2.58 Å and 6 Al at a mean 2.98 Å", "Voronoi_volume_A3": 13.3}, "guest_to_neighbours_A": {"Ru": [2.62, 2.62, 2.62, 2.62, 2.62, 2.62, 2.62, 2.62], "Al": [2.99, 2.99, 3.0, 3.0, 3.0, 3.0]}, "guest_Voronoi_volume_A3": 13.8, "largest_move_of_the_host_A": 0.04, "guest_Bader_charge_e": 1.43}}], "at_the_interface": [{"form": "in place of Al, 0.5 Å from the plane", "such_places_per_nm2": 0.79, "r²SCAN": {"site_without_the_guest": {"neighbours": "2 O at a mean 1.81 Å", "Voronoi_volume_A3": 13.4}, "guest_to_neighbours_A": {"O": [1.93, 2.1], "Ru": [2.48, 2.52, 2.63, 2.82]}, "guest_Voronoi_volume_A3": 14.3, "largest_move_of_the_host_A": 0.33, "guest_Bader_charge_e": 1.84, "segregation_energy_eV": 0.49}}, {"form": "in place of Al, 2.6 Å from the plane (the roomiest site)", "such_places_per_nm2": 0.79, "r²SCAN": {"site_without_the_guest": {"neighbours": "7 Ru at a mean 2.65 Å and 5 Al at a mean 3.15 Å", "Voronoi_volume_A3": 17.2}, "guest_to_neighbours_A": {"Ru": [2.59, 2.59, 2.59, 2.6, 2.62, 2.63, 3.1], "Al": [2.97, 3.03, 3.05, 3.23, 3.49, 3.62]}, "guest_Voronoi_volume_A3": 17.7, "largest_move_of_the_host_A": 0.11, "guest_Bader_charge_e": 1.36, "segregation_energy_eV": 0.56}}, {"form": "in place of Al, 2.6 Å from the plane", "such_places_per_nm2": 0.79, "r²SCAN": {"site_without_the_guest": {"neighbours": "7 Ru at a mean 2.65 Å and 5 Al at a mean 3.10 Å", "Voronoi_volume_A3": 17.1}, "guest_to_neighbours_A": {"Ru": [2.57, 2.59, 2.59, 2.61, 2.61, 2.66, 3.09], "Al": [2.96, 3.03, 3.04, 3.17, 3.37]}, "guest_Voronoi_volume_A3": 17.4, "largest_move_of_the_host_A": 0.66, "guest_Bader_charge_e": 1.37, "segregation_energy_eV": 0.6}}, {"form": "in place of Al, 0.3 Å from the plane (the tightest site)", "such_places_per_nm2": 0.79, "r²SCAN": {"site_without_the_guest": {"neighbours": "3 O at a mean 1.99 Å", "Voronoi_volume_A3": 12.7}, "guest_to_neighbours_A": {"O": [2.08, 2.28, 2.29], "Ru": [2.46, 2.51, 2.76, 2.99]}, "guest_Voronoi_volume_A3": 13.7, "largest_move_of_the_host_A": 0.12, "guest_Bader_charge_e": 1.85, "segregation_energy_eV": 0.61}}, {"form": "in place of Al, 2.6 Å from the plane", "such_places_per_nm2": 0.79, "r²SCAN": {"site_without_the_guest": {"neighbours": "7 Ru at a mean 2.57 Å and 6 Al at a mean 3.06 Å", "Voronoi_volume_A3": 14.6}, "guest_to_neighbours_A": {"Ru": [2.51, 2.54, 2.54, 2.61, 2.62, 2.7, 2.71], "Al": [2.94, 3.03, 3.04, 3.12, 3.31, 3.54]}, "guest_Voronoi_volume_A3": 15.7, "largest_move_of_the_host_A": 0.59, "guest_Bader_charge_e": 1.33, "segregation_energy_eV": 0.65}}, {"form": "in place of Al, 0.3 Å from the plane", "such_places_per_nm2": 0.79, "r²SCAN": {"site_without_the_guest": {"neighbours": "2 O at a mean 1.86 Å", "Voronoi_volume_A3": 14.2}, "guest_to_neighbours_A": {"O": [2.02, 2.09], "Ru": [2.46, 2.51, 2.71, 2.8, 2.96, 2.98]}, "guest_Voronoi_volume_A3": 14.8, "largest_move_of_the_host_A": 0.68, "guest_Bader_charge_e": 1.73, "segregation_energy_eV": 0.78}}], "lowest_form": {"segregation_energy_eV": {"r²SCAN": 0.49, "PBEsol": 0.44, "RPBE": 0.44}, "agreement": "The methods agree on the sign. In r²SCAN, PBEsol and RPBE the guest prefers the bulk. They span 0.05 eV, or 10% of the largest."}, "cohesion": {"method": "The cell is parted between its two materials by 13 Å of vacuum, with a dipole correction, and relaxed. The change in the work of separation is the guest's energy on the faces less that in its lowest form at the interface (Rice and Wang's measure), so a positive one strengthens it and a negative one embrittles it. This is ideal brittle parting, with no plasticity, and it matters only as far as the guest gathers there. r²SCAN relaxed 4 of the potential's forms on the faces. The two materials stay joined at the cell's second interface.", "lab_check": "This sort missed its lab check, of the sign of a guest's effect on adhesion. With the guest in the lowest form that counted on either face, r²SCAN (in some cases r²SCAN+rVV10) had the right sign in 12 of 13 cases where it lowers a measured adhesion, and in 6 of 11 where it raises one (3 of 11 before we found values on oxides' faces unsound, and stopped counting them). With the guest kept on the wire's face those were 9 of 13 and 9 of 11. Most of the measurements are loose, and a bare face can be far more reactive than a real one.", "doubts": ["The bare oxygen-rich face is far more reactive than a real one, and the lowest way of pairing its oxygens wasn't searched for.", "Some of these results are doubtful; see the notes after them."], "with_the_guest_on_the_face_of_the_wire": {"form": "in place of Al, 1.9 Å beneath the outermost plane of the face of RuAl", "r²SCAN": {"site_without_the_guest": {"neighbours": "7 Ru at a mean 2.57 Å and 5 Al at a mean 2.94 Å", "Voronoi_volume_A3": 14.5}, "guest_to_neighbours_A": {"Ru": [2.54, 2.56, 2.56, 2.64, 2.66, 2.66, 2.66], "Al": [2.91, 2.91, 2.95, 3.07, 3.07]}, "guest_Voronoi_volume_A3": 15.2, "largest_move_of_the_host_A": 0.09, "guest_Bader_charge_e": 1.38, "change_in_work_function_eV": 0.0, "segregation_energy_eV": 0.56}, "change_in_work_of_separation_eV_per_guest": {"r²SCAN": 0.07, "PBEsol": 0.08, "RPBE": 0.08}, "at_this_coverage": {"r²SCAN": {"J_m2": 0.01, "percent_of_the_clean_work": 0.1}}, "agreement": "The methods agree on the sign. In r²SCAN, PBEsol and RPBE it raises the work of this parting, which may not be the easiest. They span 0.01 eV, or 12% of the largest."}, "with_the_guest_on_the_face_of_the_other_material": "No value is given. That parting may be the easier one.", "notes_on_the_results": {"doubts": ["In r²SCAN and RPBE, on the faces, the cell without the guest is magnetic, which may be an artefact.", "The clean RuAl parts more easily within itself, so this isn't where the joint would break, and its own atoms may also gain by staying on the other face.", "So its faces are metastable, and the value of a guest that disturbs them is unsure by up to about 1.3 eV."]}}, "structure": {"about": "The lowest form at the interface, relaxed in r²SCAN, in Å, from the guest outwards. The interface is normal to z.", "cell": [[0.0, 8.436, 0.0], [-14.914, 0.0, 0.0], [-0.48, -0.466, 24.499]], "atoms": "Ta 0.00 0.00 0.00; O -0.06 -1.27 1.45; O 1.53 0.70 1.25; Ru -1.57 1.93 -0.10; Ru 1.47 0.01 -2.04; Ru -1.53 0.05 -2.14; Ru -0.15 -2.09 -1.89; Al 0.08 2.14 -2.00; Al 2.90 0.79 -0.03; Al -3.13 0.00 -0.05; Si -0.81 -2.37 2.31; Si 2.03 1.95 2.18; Ru -2.72 -2.09 -1.77; O -1.24 -3.54 1.27; O -2.07 -1.68 3.06; O 3.07 2.48 1.01; O 0.90 2.98 2.67; Al 2.94 -2.12 -1.97; Al -0.13 -4.13 -0.10; Al -0.05 0.03 -4.19; O -2.76 2.85 1.46; O -2.57 0.92 3.28; Al 2.98 2.25 -2.22; Ru -3.33 2.08 -1.93; O -4.30 0.69 1.27; O 0.21 -3.01 3.39; Si -2.03 -0.39 4.05; O 3.53 -1.01 2.69; Si -3.58 1.73 2.30; O -0.51 -0.16 4.57; O 2.77 1.36 3.48; Ru 4.30 0.06 -1.89; O 3.13 -3.27 1.42; Ru 1.39 -2.11 -4.06; Ru -1.53 -2.12 -4.03; Ru 1.46 -4.17 -1.92; Ru -1.66 2.12 -4.02; Ru 1.41 2.13 -4.13; Ru -1.61 4.13 -2.03; Al -2.82 -4.14 0.34; Ru -4.63 -0.12 -1.99; Al 3.02 4.07 0.06; Ru -4.51 -2.36 -0.17; Al 2.93 0.02 -4.19; Si 3.22 -0.11 4.00; Al -3.09 -0.03 -4.15; Si 4.22 -2.35 2.11; O 2.05 -0.74 4.93; Si 0.60 3.97 3.95; Si 0.61 -0.56 5.67; Al 5.74 -0.31 0.08; O 5.44 -1.98 1.01; Al -0.06 4.20 -4.12; Al -5.92 0.28 0.27; O -0.63 3.41 4.84; O 5.88 0.68 1.50; O -5.84 -1.35 1.22; O -2.95 -0.74 5.33; O -4.68 2.53 3.16; Ru -4.49 -2.14 -3.95; Ru 4.34 -2.09 -4.14; Ru -1.57 -0.03 -6.20; Ru 1.42 0.00 -6.26; Ru 4.55 -4.17 -1.89; Ru 4.47 2.12 -4.16; Ru -4.60 4.24 -1.79; Ru -4.60 2.09 -4.11; Al 5.89 2.05 -1.97; Al 5.84 -2.00 -2.20; Al -0.04 -2.11 -6.21; Ru -5.92 2.06 -1.98; Al -0.11 2.11 -6.23; Al 2.93 4.23 -4.11; O 1.96 4.11 4.80; Al -3.10 4.21 -4.11; O 4.59 0.06 4.82; O 4.96 -3.11 3.33; O 0.22 -1.92 6.45; O 0.69 0.62 6.78; Al -6.24 -2.14 -2.02; O -5.24 -3.32 3.08; O -3.14 -4.24 4.51; Si -2.02 3.75 5.61; Al 6.21 -3.38 0.08; O -5.40 -0.31 4.58; Al 5.89 0.00 -4.09; Al 2.91 2.11 -6.22; O -6.79 2.05 1.15; Al 2.89 -2.11 -6.25; Si -6.38 -2.50 2.23; O 6.01 2.99 2.71; O -2.46 2.39 6.38; Al -3.03 2.10 -6.24; Al -3.09 -2.12 -6.21; Si -4.66 3.91 4.01; Al -6.39 3.56 0.12; O 2.72 2.20 6.46; Al -6.09 -0.05 -4.13; Si -4.45 -0.54 5.86; Si 6.87 1.70 2.19; O 4.50 3.33 4.94; Si 3.14 3.59 5.77; Ru 7.39 -0.01 -1.86; Ru 4.40 0.00 -6.25; Ru 1.41 4.22 -6.22; Ru -1.57 4.23 -6.20; Ru -4.56 0.00 -6.20; O -1.86 -3.48 6.66; Si 5.58 3.97 3.92; Si 1.65 1.66 7.55; Si -0.88 -2.49 7.50; Si -6.97 -0.37 4.19; O -7.29 -1.67 3.28; O -7.23 -3.60 1.32; Si 5.56 -0.44 6.01; O -7.35 1.02 3.48; O -4.49 0.74 6.85; Al -0.11 0.00 -8.34; Al 5.87 4.23 -4.19; Al -6.05 4.24 -4.08; O -1.67 -1.26 8.18; Si -3.44 1.79 7.52; O 5.10 -1.90 6.49; O -4.95 -1.86 6.64; O -5.57 3.67 5.31; O 3.34 -3.75 6.95; Ru 7.30 4.19 -1.98; O 0.79 2.87 8.16; Ru 1.42 2.09 -8.33; Ru -1.54 -2.14 -8.30; Ru 7.41 2.11 -4.07; Ru 7.38 -2.12 -4.14; Ru 4.38 4.22 -6.25; Ru 1.38 -2.11 -8.35; Ru -4.56 4.17 -6.19; Ru -1.59 2.11 -8.34; Al 5.86 -2.12 -6.22; Al 5.90 2.11 -6.26; Al -3.04 -0.02 -8.33; Al 2.92 -0.02 -8.38; Al -6.00 -2.12 -6.19; O 3.15 -1.41 8.19; Al -6.08 2.09 -6.25; O 7.09 -0.54 5.54; Si 4.14 -2.53 7.61; O 5.50 0.63 7.22; O 2.45 1.00 8.77; O -2.63 1.06 8.71; O 6.90 -4.08 4.76; O -0.24 -3.31 8.72; Al -0.06 4.19 -8.36; Ru 7.37 -0.01 -6.22; Ru 4.37 2.10 -8.34; Si -2.06 -0.29 9.42; Ru 4.39 -2.13 -8.33; O -4.28 3.01 8.14; Ru -4.55 -2.12 -8.30; Ru -4.53 2.09 -8.34; Al 2.86 4.22 -8.34; Al -3.08 4.22 -8.34; Si 3.00 -0.37 9.42; Si -7.04 3.84 5.93; Si -5.97 -2.42 7.75; O 7.31 2.45 6.53; Si 0.48 3.85 9.40; Al 5.88 -0.01 -8.34; Si 6.46 1.81 7.74; Al -6.05 -0.01 -8.34; O -0.85 0.14 10.43; O 5.51 2.92 8.42; Ru 7.39 4.21 -6.22; Ru 1.38 0.00 -10.47; O -6.99 -3.49 7.11; Al -0.10 2.10 -10.39; Ru -1.57 -0.01 -10.51; O 5.06 -3.01 8.86; Al -0.09 -2.12 -10.48; O 1.93 -0.96 10.49; O -5.15 -3.10 8.95; O -6.86 -1.22 8.36; O -3.11 -1.07 10.40; Al -2.96 -2.09 -10.33; Al 2.83 -2.10 -10.40; O -0.43 3.08 10.54; Al 2.92 2.09 -10.45; Al 5.89 4.20 -8.35; Al -6.01 4.20 -8.33; Al -3.06 2.08 -10.49; O 4.33 -0.01 10.27; O 1.74 -4.04 10.25; Si -4.56 3.91 9.44; Ru 7.38 -2.12 -8.27; Ru 7.38 2.10 -8.35; Ru -1.59 4.20 -10.46; Ru -4.54 -0.04 -10.47; Ru 4.44 -0.06 -10.53; Ru 1.44 4.19 -10.54; O -7.43 1.28 8.87; O -3.26 -4.24 10.36; Si 5.39 4.03 9.57; Si -6.95 -0.10 9.51; O -5.64 0.04 10.44; Al -0.55 -0.74 12.00; O 4.23 3.63 10.68; Al 5.81 2.14 -10.37; Ru 4.34 4.23 -10.46; Al 5.94 -2.15 -10.35; Ru -1.81 1.57 11.91; Al -5.97 2.10 -10.39; Ru 0.84 1.71 12.03; Al -6.14 -2.07 -10.32; Ru 1.13 -2.61 11.87; O -5.66 3.18 10.39; Ru -4.57 4.29 -10.59; Al 2.34 -0.32 12.12; Ru -2.36 -2.59 11.85; Al -3.57 -0.31 11.98; Al 2.51 3.64 11.73; Ru 3.99 1.60 11.96; O 6.91 -0.58 10.70; Ru 7.33 0.04 -10.50; Al 5.32 -0.55 11.70; Al -0.63 -4.42 12.07; Al -3.41 3.46 12.00; Ru 3.94 -2.62 12.15; Ru -5.18 1.64 11.94; O 6.67 -4.34 10.57; Ru 7.43 4.17 -10.45; Ru -5.04 -2.73 12.24; Al -6.45 -0.61 12.04; Al 5.44 3.69 12.16; Al -6.72 3.72 11.75; Ru 6.86 1.51 12.16; Ru 6.88 -2.58 12.07"}, "notes_on_the_results": {"doubts": ["In r²SCAN, at the interface, the final single point has forces of up to 0.26 eV/Å, so the form may lie somewhat lower.", "In r²SCAN and RPBE, at the interface, the cell without the guest is magnetic, which may be an artefact."]}, "run_times": ["relaxations with the learned potential PET-MAD, which propose the guest's sites, 3 runs (128 to 234 atoms): 41 to 966 s each on 16 vCPUs (AMD EPYC, Intel Xeon).", "r²SCAN relaxation, 2 runs (128 atoms): 127 to 159 s each on 8 vCPUs (AMD EPYC).", "r²SCAN single point, with a search for lower electronic states, in the DFT code, 11 runs (128 to 234 atoms): 33 to 273 s each on one H100.", "r²SCAN single point, with a search for lower electronic states, in the DFT code (128 atoms): 279 s on 16 vCPUs (AMD EPYC).", "PBEsol stresses of the perfect crystal, for its lattice, in the DFT code (2 atoms): 5 s on 16 vCPUs (AMD EPYC).", "PBEsol single point, with a search for lower electronic states, in the DFT code (128 atoms): 100 s on 16 vCPUs (AMD EPYC).", "PBEsol single point, with a search for lower electronic states, in the DFT code (128 atoms): 25 s on one H200.", "RPBE stresses of the perfect crystal, for its lattice, in the DFT code (2 atoms): 5 s on 16 vCPUs (AMD EPYC).", "RPBE single point, with a search for lower electronic states, in the DFT code (128 atoms): 374 s on 16 vCPUs (Intel Xeon Platinum 8488C).", "RPBE single point, with a search for lower electronic states, in the DFT code (128 atoms): 24 s on one H200.", "r²SCAN relaxation, 12 runs (234 atoms): 197 to 803 s each on 16 vCPUs (AMD EPYC, Intel Xeon).", "r²SCAN single point, with a search for lower electronic states, in the DFT code (234 atoms): 1,563 s on 32 vCPUs (AMD EPYC).", "PBEsol single point, with a search for lower electronic states, in the DFT code, 4 runs (234 atoms): 47 to 64 s each on one H100.", "PBEsol single point, with a search for lower electronic states, in the DFT code (234 atoms): 530 s on 32 vCPUs (Intel Xeon).", "RPBE single point, with a search for lower electronic states, in the DFT code, 4 runs (234 atoms): 59 to 76 s each on one H100.", "RPBE single point, with a search for lower electronic states, in the DFT code (234 atoms): 902 s on 32 vCPUs (AMD EPYC).", "r²SCAN relaxation, in which at least one calculation stopped for want of memory: 857 s on 16 vCPUs (AMD EPYC).", "r²SCAN relaxation (234 atoms): 1,301 s on 32 vCPUs (Intel Xeon).", "r²SCAN relaxation, 5 runs (234 atoms): 70 to 170 s each on one H100."]}